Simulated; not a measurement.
{"formula": "InGaTeSe", "space_group": "P3m1", "property": "one free layer's structure and bands, and the energy to peel it off the crystal", "method": {"name": "r²SCAN+rVV10, with HSE06 for the gap that is marked so", "program": "dft", "known_error": "In our tests its exfoliation energies lay within the wide scatter of measurements for three crystals and 35% under the one measurement for a fourth, the gaps of 11 monolayers were on average a fifth narrower than tunnelling spectra give on a substrate (which itself narrows them), and the ionisation energies of three dichalcogenides were within 0.15 eV of the usual values on a substrate, so that with the narrow gaps their affinities came out 0.4 to 0.6 eV too large, while wide-gap BN's ionisation energy was 1.5 eV too small. Those tests were all without HSE06."}, "notes": ["The layer is polar, so its ionisation energies and affinities are for its lower face and then its upper one, by the heights in its structure.", "The layer's other figures leave out spin–orbit coupling.", "The shortest contact between the crystal's layers is Te–Se.", "The layer was relaxed with about 14 Å of vacuum between its images, keeping its symmetry, and wasn't tested for distortions or unstable vibrations. Its cell is converged to about 0.3% by its stress, with any steps made between relaxations in fixed cells.", "The space group and the ground state are the bulk crystal's, as are the sizes of the errors in the later notes, though their warnings about the method hold for the layer too."], "caution": "Some of these results are doubtful; see the notes after them.", "structure": {"free_layer": {"layer_group_in_its_standard_setting": "p3m1", "cell": {"a": 4.032, "b": 4.032, "gamma": 120.0}, "columns": ["element", "x", "y", "height_Å"], "atoms": [["In", 0.0, 0.0, -1.061], ["Ga", 0.0, 0.0, 1.542], ["Te", 0.6667, 0.3333, -2.585], ["Se", 0.3333, 0.6667, 2.585]], "relaxed_in": "r²SCAN+rVV10"}, "bulk_crystal": {"cell": {"a": 4.052, "c": 8.402}, "sites": [["In", "1a", 0, 0, 0], ["Ga", "1a", 0, 0, 0.3099], ["Te", "1b", "1/3", "2/3", 0.8202], ["Se", "1c", "2/3", "1/3", 0.4328]], "relaxed_in": "r²SCAN+rVV10", "starting_structure": "a calculated one from the Alexandria database"}}, "values": {"exfoliation_energy_meV_per_Å2": 15.2, "exfoliation_energy_meV_per_atom": 54, "exfoliation_energy_from_a_better_stacking_meV_per_Å2": 15.6, "layer_band_gap_eV": 0.8, "layer_gap_is_direct": true, "layer_valence_top_at": "Γ", "layer_conduction_bottom_at": "Γ", "layer_band_gap_hse06_eV": 1.13, "layer_band_gap_with_spin_orbit_eV": 0.53, "layer_ionisation_energy_eV": [5.21, 5.43], "layer_electron_affinity_eV": [4.4, 4.63], "layer_step_in_vacuum_level_eV": 0.23, "layer_magnetic_order": "none", "layer_thickness_between_outermost_nuclei_Å": 5.17, "layer_strain_when_freed_percent": -0.5, "layer_spacing_in_the_crystal_Å": 8.4, "shortest_contact_between_layers_Å": 4.01}, "ground_state": {"method": "r²SCAN+rVV10", "program": "dft", "energy_above_hull_meV_per_atom": 97, "magnetic_order": "none"}, "notes_on_the_results": {"notes": ["By an estimate from runs of rigid layers, the crystal would gain 0.3 meV/Å² by sliding its layers to another stacking.", "Where the edges lie is less sure than the gap, since other valleys may come close.", "In HSE06, by the DFT code, at the same positions and without spin–orbit coupling or a dipole correction, the layer's gap is 1.13 eV, direct or nearly so. The crystal's gap in HSE06 is 0.54 eV.", "In the DFT code's r²SCAN+rVV10, with no dipole correction, the layer's gap is 0.53 eV with spin–orbit coupling and 0.80 eV without.", "The remaining notes are on the crystal's structure and ground state.", "In r²SCAN+rVV10, a gap as narrow as this crystal's is often half the real one, or less."]}, "run_times": {"this_property": ["r²SCAN+rVV10 single point, 7 runs (4 atoms): from 7 s (64 k-points, cell with vacuum) to 20 s (320 k-points) on 4 vCPUs (AMD EPYC), summing to 88 s.", "r²SCAN+rVV10 relaxation in a fixed cell, 3 runs (4 atoms, 64 k-points, cell with vacuum, 4 steps): 13 to 15 s each on 4 vCPUs (AMD EPYC), summing to 42 s.", "r²SCAN+rVV10 single point with band energies, 4 runs (4 atoms, 64 k-points, cell with vacuum): from 10 s (bands at 8 k-points) to 21 s (bands at 71 k-points) on 4 vCPUs (AMD EPYC), summing to 61 s.", "HSE06 single point (4 atoms, 98 k-points, cell with vacuum): 16 s on 16 vCPUs (AMD EPYC).", "HSE06 single point with band energies (4 atoms, 196 k-points, bands at 2 k-points): 27 s on 16 vCPUs (AMD EPYC).", "r²SCAN+rVV10+SOC single point with band energies (4 atoms, 72 k-points, bands at 8 k-points, cell with vacuum): 21 s on 4 vCPUs (AMD EPYC).", "r²SCAN+rVV10+SOC single point with band energies (4 atoms, 72 k-points, with a search for the band edges over many further k-points, cell with vacuum): 8 s on 16 vCPUs (AMD EPYC).", "Together these used 28 vCPU-minutes."]}}